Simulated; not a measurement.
{"formula": "BaAgAu2In", "space_group": "I-4m2", "property": "Mössbauer parameters", "of": {"nucleus": "197Au"}, "method": {"name": "r²SCAN", "program": "dft", "known_error": "Those of linear gold(I) were 11 to 38% too small, and those of square-planar gold(III) up to 1.9 mm/s off, most of all where the measured one is near zero."}, "notes": ["Spin–orbit coupling is left out, which can move the gradients at and beside Au and In. In our tests it moved some heavy elements' by next to nothing, and Bi's in Bi₂Se₃ by over half.", "The line was fitted to shifts from −1.47 to +2.45 mm/s, so one outside that range may be further off."], "values": {"sites": {"Au": {"isomer_shift_mm_per_s": null, "quadrupole_splitting_mm_per_s": -2.19, "Vzz_1e21_V_per_m2": -19.6, "asymmetry": 0.57, "Vzz_axis": "along c (towards a neighbouring Au)"}}}, "structure": {"cell": {"a": 4.46, "c": 12.666}, "sites": [["Ba", "2a", 0, 0, 0], ["Ag", "2c", 0, 0.5, 0.25], ["Au", "4e", 0, 0, 0.3893], ["In", "2d", 0, 0.5, 0.75]], "relaxed_in": "r²SCAN", "starting_structure": "a calculated one from the Alexandria database"}, "ground_state": {"method": "r²SCAN", "program": "dft", "energy_above_hull_meV_per_atom": 28, "magnetic_order": "none"}, "notes_on_the_results": {"notes": ["The parameters are for atoms at rest. Velocities are for the γ ray of 77.3 keV. The splitting has the sign of eQVzz, for the ground level's tabulated quadrupole moment Q of +547 mb (Stone, IAEA, INDC(NDS)-0833, 2021).", "At Au the isomer shift comes out as +4.65 mm/s.", "By Löwdin's projections in the DFT code, Au's d orbitals hold 9.70 electrons, and dxy + dx²−y² − (dxz + dyz)/2 − dz² is +0.01, with z along the axis of Vzz. These counts move charge from anions to cations, so they compare only between sites with like neighbours, and to about 0.03 electron. A positive imbalance makes Vzz more positive, but uneven p orbitals, which aren't counted, often outweigh it.", "The isomer shift is against a source in Pt, from the density at the nucleus by a straight line that is fitted to the measured shifts of 12 sites. It misses those by nearly a fifth of their range, so the shift isn't given as a value."]}, "run_times": {"this_property": ["r²SCAN single point with electric field gradients (5 atoms, 3,200 k-points): 77 s on 4 vCPUs (Intel Xeon).", "r²SCAN single point with electric field gradients on a coarser k-mesh as a check (5 atoms, 1,600 k-points): 33 s on 4 vCPUs (Intel Xeon).", "r²SCAN single point (5 atoms, 800 k-points): 22 s on 4 vCPUs (AMD EPYC).", "Together these used 8.8 vCPU-minutes."]}}